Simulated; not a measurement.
{"formula": "Li4V2F9", "space_group": "P-3c1", "property": "relaxed structure and formation energy", "method": {"name": "r²SCAN+U (U = 1 eV on V)", "program": "dft", "known_error": "On oxides and halides with a U in our tests, it missed measured formation enthalpies by 0.03 eV per atom and volumes by 1% on average. Its competing phases and elements may have used any of our builds. Put on one zero, their energies agreed within 0.13 meV per atom in nine of ten, but about one magnetic run in fifty ended in another state."}, "notes": ["A learned potential took the relaxation's first steps, and DFT finished it. No distortion of lower symmetry was looked for, except any that an order of spins or orbitals brings, so the crystal may be unstable against one.", "The hull is built from a list of measured and predicted phases of these elements, in the same method. Most of those were relaxed by a learned potential and then loosely by DFT, which in a few left the potential's cell as it was.", "The energies of the metals with a U, and of O₂, F₂ and Cl₂, each have a shift that is fitted to measured formation enthalpies.", "In our tests on fluorides of Cr and Co, the method favoured the metal's higher valence by about 0.2 eV per metal atom, which bears on the energy above the hull.", "A label such as Li1 counts that element's sites, in the structure's order.", "The formation energy is relative to bcc Li, V's fitted energy and F₂'s fitted energy.", "Our list of phases has no other structure of this formula, so none was compared.", "The relaxed crystal is itself among the listed phases, one from the Materials Project.", "In our tests on five chlorides and bromides, the gap in r²SCAN with a U was up to 1.5 eV too narrow. We have tested no fluoride, whose gap may be several eV too narrow.", "r²SCAN+U can choose the wrong magnetic order, or give one to a crystal that really has none."], "caution": "Some of these results are doubtful; see the notes after them.", "values": {"formation_energy_eV_per_atom": -3.136, "energy_above_hull_meV_per_atom": 34, "band_gap_eV": 1.16, "gap_is_direct": true, "least_direct_gap_eV": 1.16, "density_g_per_cm3": 3.32, "volume_Å3_per_atom": 10.03, "magnetic_order": "ferromagnetic", "kind_of_order_is_decided_in_this_method": false, "net_moment_μB_per_formula_unit": 5.0, "dimensions_of_bonding": 3, "is_polar": false, "nearest_neighbours_Å": {"V–F": 1.96, "Li–F": 1.97}, "neighbours": {"Li1": "6 F (3 at 1.97 and 3 at 2.10 Å) [LiF₆ octahedron, angles 81 to 100°]", "Li2": "6 F at 2.01 Å [LiF₆ octahedron, angles 85 to 97°]", "V": "6 F (3 at 1.96 and 3 at 2.07 Å) [VF₆ octahedron, angles 83 to 99°]", "F1": "2 Li at 2.01 Å and 2 V at 2.07 Å", "F2": "1 V at 1.96 Å and 3 Li (1 at 1.97, 1 at 2.01 and 1 at 2.10 Å)"}, "shortest_distances_of_other_pairs_Å": {"Li–Li": 2.65, "V–V": 2.67, "Li–V": 2.93}, "lowest_mixture_of_other_formulas": [{"formula": "LiV2F6", "space_group": "P4_2/mnm", "share_of_atoms": 0.6, "formation_energy_eV_per_atom": -3.162, "structure_is_from": "the Materials Project"}, {"formula": "LiF", "space_group": "Fm-3m", "share_of_atoms": 0.4, "formation_energy_eV_per_atom": -3.182, "structure_is_from": "the Materials Project"}], "energy_above_that_mixture_meV_per_atom": 34}, "structure": {"cell": {"a": 5.043, "c": 13.665}, "sites": [["Li", "4d", "1/3", "2/3", 0.0175], ["Li", "4d", "1/3", "2/3", 0.3238], ["V", "4c", 0, 0, 0.1524], ["F", "6f", 0.3135, 0, 0.25], ["F", "12g", 0.0229, 0.3526, 0.9158]], "relaxed_in": "r²SCAN+U (U = 1 eV on V)", "before_relaxation": {"source": "a calculated one from the Materials Project", "space_group": "P-3c1", "cell": {"a": 5.172, "c": 13.937}, "sites": [["Li", "4d", "1/3", "2/3", 0.0189], ["Li", "4d", "1/3", "2/3", 0.3216], ["V", "4c", 0, 0, 0.1517], ["F", "6f", 0.311, 0, 0.25], ["F", "12g", 0.0235, 0.3515, 0.9154]]}}, "notes_on_the_results": {"notes": ["Through its 6 F, Li1 shares a face with 1 Li, edges with 3 Li, and corners with 3 Li (Li–F–Li 131°) and 6 V. Through its 6 F, Li2 shares a face with 1 Li, edges with 3 V, and corners with 6 Li (Li–F–Li 124 to 131°) and 3 V. Through its 6 F, V shares a face with 1 V, edges with 3 Li, and corners with 9 Li.", "The magnetic order is undecided, since the lowest states are too close to rank with confidence.", "The gap depends on the order: in r²SCAN+U and on the same k-points, another state, with opposed spins and no net moment, has a gap that is 0.08 eV wider.", "Occupations of the d shells' natural orbitals, out of 1 for each spin, with U = 1 eV on V: V, majority 1.00 × 2, 0.54, 0.16 × 2 and minority 0.14 × 2, 0.06, 0.05 × 2.", "The electrons with a U may settle in several states, and this is the lowest that a search found in this cell.", "The band gap is direct, at K. Both edges of the gap belong to the majority spin. The valence bands are as high at a point near k = (0.25, 0, 0), to within 0.01 eV. Here k is in the reciprocal axes of the conventional cell."]}, "run_times": {"relaxation_and_ground_state": ["The learned potential PET-OMat, first guess at the structure, which DFT may not use (30 atoms): 9 s on 4 vCPUs (Intel Xeon).", "r²SCAN+U single point, 9 runs (30 atoms, 36 k-points, spin-polarised): from 17 s to 30 s (both of those: light settings) on 4 vCPUs (Intel Xeon), summing to 3.5 min.", "r²SCAN+U single point, 7 runs (spin-polarised): from 8 s to 24 s (both of those: 60 atoms, 18 k-points, light settings) on 16 vCPUs, summing to 2.0 min.", "r²SCAN+U search for the lowest filling of the orbitals, 2 runs (30 atoms, 9 k-points, spin-polarised, light settings): 14 to 18 s each on 4 vCPUs (Intel Xeon).", "r²SCAN+U relaxation, 2 runs (30 atoms, spin-polarised): 17 s (36 k-points, 6 steps) and 41 s (144 k-points, 7 steps) on 16 vCPUs (Intel Xeon).", "r²SCAN+U single point (30 atoms, 36 k-points, light settings): 14 s on 4 vCPUs (Intel Xeon).", "r²SCAN+U single point with band energies, 2 runs (30 atoms, 144 k-points, spin-polarised): 22 s (bands at 32 k-points) and 28 s (bands at 50 k-points) on 16 vCPUs (Intel Xeon).", "Together these used 78 vCPU-minutes."]}}